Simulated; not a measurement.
{"series": "Al(CH3)3I* → Al(CH3)3* + I* on Al₃Ta(110)", "what_changes": "the layer that covers the face", "about": "These values are gathered from the members' own records, and the series may have further members that aren't given here. A pair of members is compared in the methods that have both. The methods disagree on it if two put it in opposite orders, each by more than any stated margin, and it's otherwise too close to tell if one is within that margin. Signs are counted likewise. A percentage is null where the mean size is within the margin. Agreement between methods doesn't show that they're right.", "quantities": [{"quantity": "the top above the reactants, in eV", "methods_and_checks": ["Plane-wave PAW DFT. rev-vdW-DF2 made the structures and vibrations, from starts that learned potentials proposed, and r²SCAN+rVV10, optB88-vdW and RPBE are single points on those structures. optB88-vdW is close kin to rev-vdW-DF2, so their agreement shows little. RPBE has no dispersion, so it binds large fragments too weakly, to the slab and to each other. A star marks what is adsorbed. Energies are electronic, with no zero-point energy unless they say so. PET-MAD ran with D3 dispersion. A covered cell keeps its whole layer, and no barrier to getting through that is counted. Against 15 barriers of small molecules on Ru, Rh, Ir and NiAl, derived from measurements (three are those of functionals that match molecular beams, one of them RPBE), the mean absolute error was 0.41 eV (46% of the mean size) in rev-vdW-DF2, 0.50 (55%) in r²SCAN+rVV10, 0.35 (39%) in optB88-vdW and 0.16 (18%) in RPBE. On average rev-vdW-DF2 put the 7 from the gas 0.56 eV (77%) too low, the 5 splittings on the surface 0.29 eV (31%) too low and the 3 recombinations 0.28 eV (22%) too high. In rev-vdW-DF2, 29 differences between them of over 0.2 eV (0.87 on average) were 58% off, and 86% had the right sign. So rev-vdW-DF2 missed our pass mark (0.2 eV and 25%, with differences under 50% off and 85% right in sign). RPBE met it. Trends between faces are barely tested. No measured case had a halogen, a precursor or a large ligand, or was on Mo or a silicide. That check is of clean faces. Among spectators only two values were checked, water's binding among O on Ru and CO's barrier to burning among O on Rh (with 0.44 of a layer, against the measured 0.5), and the mean absolute error was 0.18 eV (20% of the mean size) in rev-vdW-DF2, 0.33 (37%) in r²SCAN+rVV10, 0.18 (21%) in optB88-vdW and 0.27 (30%) in RPBE. These are too few for a pass."], "members": [{"member": "none", "note": "On the lowest proposed path DFT couldn't converge this step's saddle, so the barrier is only an estimate, which may be too high or too low.", "rev-vdW-DF2": 0.23, "r²SCAN+rVV10": 0.26, "optB88-vdW": 0.22, "RPBE": 0.16}, {"member": "C*, 12 in the cell, or 8.6 a nm²", "note": "The saddle's mode hardly changes the reacting Al–I distance, so it's mainly another motion, such as a turn, a slide or an approach to the slab. Its own record lists doubts. ", "rev-vdW-DF2": 0.17, "r²SCAN+rVV10": 0.13, "optB88-vdW": 0.21, "RPBE": 0.14}], "agreement": {"margin": 0.05, "all methods but RPBE": {"on_each_member's_sign": {"agree": 2, "disagree": 0}, "on_each_pair's_order": {"agree": 0, "disagree": 0, "too_close_to_tell": 1}}, "all methods": {"on_each_member's_sign": {"agree": 2, "disagree": 0}, "on_each_pair's_order": {"agree": 0, "disagree": 0, "too_close_to_tell": 1}}, "r²SCAN+rVV10 against rev-vdW-DF2": {"on_each_member's_sign": {"agree": 2, "disagree": 0}, "on_each_pair's_order": {"agree": 1, "disagree": 0}, "mean_difference": -0.005, "mean_absolute_difference_as_percent_of_the_mean_size": 17.5, "mean_absolute_difference_in_changes_between_members_as_percent_of_their_mean_size": 116.7}, "optB88-vdW against rev-vdW-DF2": {"on_each_member's_sign": {"agree": 2, "disagree": 0}, "on_each_pair's_order": {"agree": 0, "disagree": 0, "too_close_to_tell": 1}, "mean_difference": 0.015, "mean_absolute_difference_as_percent_of_the_mean_size": 12.5, "mean_absolute_difference_in_changes_between_members_as_percent_of_their_mean_size": 83.3}, "RPBE against rev-vdW-DF2": {"on_each_member's_sign": {"agree": 2, "disagree": 0}, "on_each_pair's_order": {"agree": 0, "disagree": 0, "too_close_to_tell": 1}, "mean_difference": -0.05, "mean_absolute_difference_as_percent_of_the_mean_size": 25.0, "mean_absolute_difference_in_changes_between_members_as_percent_of_their_mean_size": 66.7}}}]}